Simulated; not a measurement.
{"formula": "BiSbS3", "space_group": "Pnma", "property": "a calculation that gave no result", "of": {"calculation": "a search for hops corrected by DFT", "settings": {"ion": "S", "by": "interstitial", "charge": 0, "directions": 3}}, "method": {"name": "a search for hops corrected by DFT, for the crystal as relaxed in r²SCAN+rVV10", "program": "UPET 0.3.1, and the DFT code"}, "notes": ["The remaining notes are on the crystal's structure and ground state.", "Without spin–orbit coupling, the gap in r²SCAN+rVV10 of a compound of Pb, Bi or Po can be far wider than the real one, as it is in PbTe and Bi₂Te₃.", "With spin–orbit coupling a gap in r²SCAN+rVV10 is usually too narrow, so it needn't be nearer the real one than the gap without."], "structure": {"cell": {"a": 11.317, "b": 3.932, "c": 11.14}, "sites": [["Bi", "4c", 0.0083, 0.25, 0.1695], ["Sb", "4c", 0.3481, 0.25, 0.9595], ["S", "4c", 0.0501, 0.25, 0.624], ["S", "4c", 0.2069, 0.25, 0.3097], ["S", "4c", 0.3775, 0.25, 0.56]], "relaxed_in": "r²SCAN+rVV10", "starting_structure": "a calculated one from the Materials Project"}, "ground_state": {"method": "r²SCAN+rVV10", "program": "dft", "energy_above_hull_meV_per_atom": 2, "magnetic_order": "none"}, "notes_on_the_results": {"notes": ["No barrier is given for interstitial S in a neutral cell in all three directions, since one candidate hop's saddle wasn't reached or wasn't sought, and the learned potential's rough energy halfway along it, 0.95 eV in this supercell, leaves open that this hop gives a lower path, once 0.05 eV is allowed for that energy's error. The search ran in the learned potential PET-OMat, in a supercell of 60 atoms that repeats every 11.1 Å, with the crystal's lattice held. The supercell is neutral, but its interstitial may pass charge to the crystal's bands, and a real one may be charged. As the potential relaxes it, without DFT, the interstitial can rest in several forms. Form A is at (0.22, 0.08, 0.81), with 1 Sb at 2.57 Å, 1 Bi at 2.98 Å and 1 S at 2.04 Å. Form B, which is 0.26 eV higher, is at (0.31, 0.03, 0.25), with 1 Bi at 2.72 Å, 1 S at 2.05 Å and 1 more S at 2.66 Å. Form C, which is 0.27 eV higher, is a pair of S atoms 2.04 Å apart that share one S3 site. Form D, which is 0.32 eV higher, is at (0.12, 0.25, 0.72), with 2 Bi at 2.80 Å and 1 S at 2.02 Å. Energies are counted from the interstitial's lowest form, and the potential's values, with the same correction for the cell's size, are in brackets. Those values, all of the potential's other figures below and the lengths of the hops come from structures that the potential relaxed and DFT didn't. The interstitial's hops calculated in r²SCAN+rVV10 are one from form C to form C, in which 3 atoms move together, by 3.29, 1.16 and 1.16 Å, with its saddle at 1.10 eV (1.01); one from form B to form C, in which 2 atoms move together, by 3.11 and 1.16 Å, at 1.20 eV (0.95). The potential's own energies, on structures that it relaxed and DFT didn't, give 1.01 eV. Taken as they stand, DFT's give a path in all three directions at 1.20 eV, which includes −0.01 eV for the cell's size, from structures that the potential relaxed and DFT didn't. That figure is at best an upper limit, and doesn't count as a value. The path also needs 1 other kind of hop, with a lower saddle, which only the potential calculated. Within one search, any second potential only recalculates the energies, with no atom moved, and its figures aren't given here."]}, "run_times": {"this_calculation": ["The learned potential PET-MAD, relaxations and nudged elastic bands for an interstitial's hops, then single points of the smaller cell in PET-OMat (61 atoms, at least 21 paths, minima and saddles relaxed again with 241 atoms): 4.0 h on 16 vCPUs (AMD EPYC).", "The learned potential PET-OMat, relaxations and nudged elastic bands for an interstitial's hops, then single points of the smaller cell in PET-MAD (61 atoms, at least 28 paths, minima and saddles relaxed again with 241 atoms): 3.1 h on 16 vCPUs (AMD EPYC).", "The learned potential PET-OMat, finite-difference Hessian to precondition DFT's steps, 3 runs (61 atoms): 28 to 32 s each on 4 vCPUs (AMD EPYC), summing to 91 s.", "r²SCAN+rVV10 single point, 6 runs (61 atoms, 1 k-point, spin-polarised): 10 to 28 s each on 16 vCPUs, summing to 2.1 min.", "Together these used 113 vCPU-hours."]}}